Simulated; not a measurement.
{"formula": "Ca3Ag2", "space_group": "Immm", "property": "plasma frequency and Fermi velocity", "method": {"name": "r²SCAN", "program": "The DFT code and BoltzTraP2 26.3.1", "known_error": "In our tests on 28 metals, its plasma frequencies missed the measured ones by 13% in the median and were mostly too high, most of all in the magnets Fe and FeSn, at 1.7 and 2.6 times the measured."}, "notes": ["BoltzTraP2 interpolated the bands from 1586 irreducible k-points. The sums over the Fermi surface are at 300 K, without spin–orbit coupling. The plasma frequency is Drude's, unscreened. All electrons are taken to have one mean free path λ, which isn't calculated. Correlations that make electrons heavier are left out."], "values": {"plasma_frequency_eV": 4.68, "rms_fermi_velocity_1e5_m_per_s": 5.9, "resistivity_times_mean_free_path_1e-16_ohm_m2": 14.4, "lowest_plasma_frequency_eV": 3.37, "highest_plasma_frequency_eV": 5.32, "resistivity_times_mean_free_path_along_best_axis_1e-16_ohm_m2": 11.9, "resistivity_times_mean_free_path_along_worst_axis_1e-16_ohm_m2": 23.4}, "structure": {"cell": {"a": 4.614, "b": 6.803, "c": 9.298}, "sites": [["Ca", "2a", 0, 0, 0], ["Ca", "4j", 0.5, 0, 0.3001], ["Ag", "4h", 0, 0.2029, 0.5]], "relaxed_in": "r²SCAN", "starting_structure": "a calculated one from the Alexandria database"}, "ground_state": {"method": "r²SCAN", "program": "dft", "energy_above_hull_meV_per_atom": 46, "magnetic_order": "none"}, "notes_on_the_results": {"notes": ["The plasma frequency is 5.32 eV along b, 5.10 along a and 3.37 along c, with a root mean square of 4.68. On their own k-mesh, these sums have 0.70 states per eV and atom at the Fermi level.", "The resistivity times λ is 11.9 × 10⁻¹⁶ Ω m² along b, 12.2 along a and 23.4 along c, with a harmonic mean of 14.4.", "The remaining notes are on the crystal's structure and ground state.", "Another structure of this formula, one built by analogy in space group R-3, lies 46 meV per atom below the crystal."]}, "run_times": {"this_property": ["r²SCAN single point with band energies, 2 runs (5 atoms, 288 k-points): 34 s (bands at 102 k-points) and 43 s (bands at 244 k-points) on 4 vCPUs (Intel Xeon).", "r²SCAN single point with band energies, 5 runs (5 atoms, 288 k-points): from 7 s (bands at 320 k-points) to 17 s (bands at 1,586 k-points) on 16 vCPUs, summing to 56 s.", "BoltzTraP2, band interpolation and Boltzmann transport, 4 runs (5 atoms, 5 bands): from 8 s (102 irreducible k-points) to 15 s (1,586 irreducible k-points) on 4 vCPUs (AMD EPYC), summing to 41 s.", "Together these used 23 vCPU-minutes."]}}